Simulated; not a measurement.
{"formula": "Ba4MgSi2N6", "space_group": "Fddd", "property": "point defect", "of": {"defect": "Ba vacancy", "site": ["Ba", "16g", 0.125, 0.125, 0.4749]}, "method": {"name": "r²SCAN supercell at one k-point, searched from several starting structures in PBEsol, corrected for its size, and set against HSE06's band edges", "program": "VASP 6.6.1, with our DFT code for the band edges and the permittivity, and pydefect 0.10.1 for the correction", "known_error": "This sort of defect wasn't checked systematically, but donors' levels deeper than 0.1 eV were 0.4 eV from measured ones on average, and anion vacancies' 0.6 eV, and localised holes were up to 0.8 eV too deep; formation energies were 0.5 eV off for Schottky and Frenkel pairs, nearly all in halides, and a like calculation of neutral oxygen vacancies was 0.8 eV off."}, "notes": ["At a charge of 0 or above, the vacancy's holes can bond the anions around it in many ways. So further starting structures brought those anions together, or moved one towards the empty site. The most promising new structures, if any, were also relaxed in r²SCAN, and count where it finds them clearly lower. A still lower one isn't ruled out.", "The remaining notes are on the crystal's structure and ground state.", "The gap in r²SCAN is typically 20 to 30% too narrow, by our tests."], "caution": "Some of these results are doubtful; see the notes after them.", "structure": {"origin_choice": 2, "cell": {"a": 7.89, "b": 11.363, "c": 20.414}, "sites": [["Ba", "16g", 0.125, 0.125, 0.2938], ["Ba", "16g", 0.125, 0.125, 0.4749], ["Mg", "8a", 0.125, 0.125, 0.125], ["Si", "16e", 0.4671, 0.125, 0.125], ["N", "16f", 0.125, 0.5099, 0.125], ["N", "32h", 0.0855, 0.3705, 0.4431]], "relaxed_in": "r²SCAN", "starting_structure": "a calculated one from the Materials Project"}, "values": {"host_band_gap_eV": 2.56, "stable_charges": [0, -1, -2], "further_charges_may_be_stable": true, "transition_levels": [{"charges": "0/-1", "above_valence_band_eV": null, "below_conduction_band_eV": null}, {"charges": "-1/-2", "above_valence_band_eV": 0.71, "below_conduction_band_eV": 1.85, "kind": "hole localised at the defect"}], "formation_energy_with_fermi_level_at_valence_band_top_eV": {"0": null, "-1": 4.26, "-2": 4.97}, "formation_energy_with_fermi_level_in_mid_gap_eV": 2.42, "growth_for_these_energies": {"favours_the_defect": "most", "chemical_potentials_from_elements_at_0_K_eV": {"Ba": -0.52}, "in_equilibrium_with": ["N₂ gas at 1000 K and 1 bar", "solid BaSiN₂ from the Materials Project", "solid BaMg₃SiN₄ (structure by analogy)"]}, "opposite_growth": {"chemical_potentials_from_elements_at_0_K_eV": {"Ba": 0.0}, "in_equilibrium_with": ["solid BaSiN₂ from the Materials Project", "solid BaMg₃SiN₄ (structure by analogy)", "solid Ba₃N from the Materials Project"], "adds_to_formation_energy_eV": 0.52}, "unpaired_electrons": {"-1": 1, "-2": 0}, "capture_of_a_carrier": {"charge_before": -1, "captures": "electron", "zero_phonon_line_eV": 1.85, "relaxation_energy_eV": 0.62, "mean_phonon_energy_meV": 66, "huang_rhys_factor": 9.5, "classical_barrier_to_nonradiative_capture_eV": 0.6, "emission_peak_if_radiative_eV": 1.22, "emission_width_at_300_K_eV": 0.51}}, "ground_state": {"method": "r²SCAN", "program": "our DFT code", "energy_above_hull_meV_per_atom": 0, "magnetic_order": "none"}, "notes_on_the_results": {"notes": ["Charges from +2 to −2 were calculated, in a supercell of 78 atoms whose images lie 11.4 Å apart. There, at one mean-value k-point, away from Γ, VASP relaxed 27 defect structures with PBEsol, and then, with r²SCAN, the best at each charge that the defect held. A relaxation stops, often at its first step in the second functional, once it is predicted to gain under 4 meV more in the first or 8 meV in the second, and that gain is counted. One that runs out of steps may have up to 50 meV left. The size correction (after Kumagai and Oba) uses a static permittivity of 19 to 26 by axis. Of two sites it is on the one that is lowest at a charge of −2, by 0.71 eV in PBEsol. Its other charges were started only there, and on another site its levels may differ.", "Aligned by the mean electrostatic potential, HSE06's valence-band top lies 0.51 eV below r²SCAN's, and its conduction-band bottom 0.16 eV above r²SCAN's, whose gap is 1.89 eV with the supercell's settings. Unless it is said below, a deep level stays put while those edges move, so its depth changes by that edge's shift.", "The level (0/−1) isn't given: a further hole may well be held like the one before it, but this method can't show how deeply. At the level (−1/−2) the hole is localised on a pair of N that were 2.74 Å apart. Its energy is taken from the orbital that it empties, in the distorted cell with that orbital filled, since r²SCAN would spread it out, and moves with the valence-band top from r²SCAN to HSE06. It isn't known whether the defect can turn positive.", "At a charge of −2, its 8 nearest N (at first 2.83 to 3.33 Å away) move about 0.1 Å outwards, and its 2 nearest Si (at first 3.31 Å away) move about 0.05 Å outwards. At a charge of −1 the defect has the localised hole. It is shared by two N, which close from 2.74 to 2.56 Å and hold 40% and 35% of its orbital.", "At a charge of −1 the defect can capture an electron from the conduction-band bottom, which frees 1.85 eV. The atoms then move, by 2.2 amu^½ Å in mass-weighted distance, and give 0.62 eV to phonons, so the emission peaks at 1.22 eV. Of that relaxation, 0.21 eV is the correction for the cell's size, mostly for the ions' polarisation beyond it. The motion and its forces are only those within the cell. By the forces that set off that motion, the phonons' mean energy is 66 meV, and so the Huang–Rhys factor is 9.5. That makes the band 0.48 eV wide at half its height in the cold, and 0.51 eV at 300 K. The two states' parabolas cross 0.60 eV up, which is the classical barrier to capture without light. Any error in HSE06's gap passes into these energies. Stiff modes rule the phonons' mean energy, so the Huang–Rhys factor is a lower bound. In our tests in GaN, this method's emission peaks were 0.15 to 0.9 eV too low.", "With the Fermi level at the valence-band top, Mg on Ba's site and a distant vacancy of Mg together cost 1.0 eV less, so there this vacancy may turn into such a pair. Whether the perfect crystal traps a hole as deeply isn't known.", "These numbers aren't settled, and are only for information. With the Fermi level at the valence-band top, the formation energy came out at 4.22 eV or less at a charge of 0. A bound isn't a run's energy, but that of the next charge with a weakly bound carrier added.", "With the Fermi level at the valence-band top, the formation energy is 5.85 eV at a charge of +2. By these runs that charge is never stable, and in a larger cell the defect may not keep it.", "N₂ is taken as no richer than at 1000 K and 1 bar, and all else is at 0 K. With the Fermi level less than 0.07 eV below the conduction-band bottom its energy is below zero, so it would form until it had pushed the Fermi level back.", "HSE06 often makes so wide a gap too narrow, by a few tenths of an eV or, in the widest, by over 2 eV, so levels may lie further from one edge or both than is given, and one just inside the true gap may be missed. The edges' error also passes into the formation energies of charged states, and of those with a shallow or localised carrier."]}, "run_times": {"this_property": ["Our DFT code, r²SCAN single point (26 atoms, 24 k-points): 19 s on 4 vCPUs (AMD EPYC).", "Our DFT code, HSE06 single point with band energies (26 atoms, 24 k-points, bands at 3 k-points): 3.1 min on 16 vCPUs (AMD EPYC).", "Our DFT code, r²SCAN single point with band energies (26 atoms, 63 k-points, bands at 4 k-points): 8 s on 16 vCPUs (AMD EPYC).", "Our DFT code, r²SCAN DFPT Γ-point phonons, permittivity and Born charges with their ground state (26 atoms, 45 k-points, further k-points of its own for the field's response): 74 s on 16 vCPUs (AMD EPYC).", "pydefect, finite-size charge corrections, 27 runs: 2 to 8 s each on 4 vCPUs, summing to 82 s.", "Its runs, timed or not, include those on the perfect crystal, and any on an element, but not those behind its hull of competing phases."]}}